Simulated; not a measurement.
{"title": "an adsorbed MoO taking O from the terrace, and leaving as MoO₂, on Mo(110) with 1 O on the cell's terrace", "sort": "a metal adatom's uptake of a ligand, and its desorption", "process": "chemical etching, by neutral molecules or atoms in a vacuum, with no ions, light or solvent", "equation": "*MoO + *O → MoO₂(g)", "notation": "A star marks an atom or group that is bound to the metal, and (g) one molecule in the gas. The adatom is written with every ligand that touches it, whether or not that also touches the terrace.", "surface": "Mo(110), with one Mo adatom as *MoO, and 1 further O on the terrace in each cell (0.9 per nm²). A learned potential relaxed 240 arrangements, and DFT 3 of the lowest that have just those ligands on the adatom, a further O near it and a whole terrace. The lowest that kept those ligands and the terrace in DFT began the search for paths. But the energies count from a form that r²SCAN+rVV10 puts about 0.16 eV lower. It came from a later check, which compared the minima that DFT had already met with any new ones that a learned potential proposed and DFT relaxed, with the further O at any distance. Another may be lower still.", "series": [{"series": "A metal's adatom takes a ligand from the terrace and desorbs (the element that it takes: O; the atoms of that element that it already has: 1; its other ligands, which are O atoms: 0; the atoms of that element on the cell's terrace: 1)", "what_changes": "the metal and its face", "here": "Mo on Mo(110)"}, {"series": "A metal's adatom takes a ligand from the terrace and desorbs (the metal and its face: Mo on Mo(110); the atoms of that element that it already has: 1; its other ligands, which are O atoms: 0; the atoms of that element on the cell's terrace: 1)", "what_changes": "the element that it takes", "here": "O"}, {"series": "A metal's adatom takes a ligand from the terrace and desorbs (the metal and its face: Mo on Mo(110); the element that it takes: O; its other ligands, which are O atoms: 0; the atoms of that element on the cell's terrace: 1)", "what_changes": "the atoms of that element that it already has", "here": 1}, {"series": "A metal's adatom takes a ligand from the terrace and desorbs (the metal and its face: Mo on Mo(110); the element that it takes: O; the atoms of that element that it already has: 1; its other ligands, which are O atoms: 0)", "what_changes": "the atoms of that element on the cell's terrace", "here": 1}], "method": {"slab": "The slab was cut from the bulk crystal, with 4 atomic layers. The lowest 2 are held at the bulk's places. For this record DFT relaxed all but the 32 held atoms of the slab's 67 (Mo₆₅O₂), in a periodic cell of 10.89 by 10.89 Å at 109° (1.12 nm²) that is 20 Å high.", "dft": "Plane-wave PAW DFT, with a cutoff of 540 eV (around which the plane waves fade out), a 3×3 mesh of k-points centred on Γ, Gaussian smearing of 0.2 eV and a dipole correction. Each gas is one molecule in a box, at the same cutoff. Structures were converged on r²SCAN+rVV10's own forces, to 0.03 eV/Å unless a doubt says otherwise, by our optimiser, in which a learned potential only chooses the next point. Each energy is then a single point with a search for lower electronic states, magnetic ones included. The values in rev-vdW-DF2 and RPBE are such single points on r²SCAN+rVV10's structures, and not those methods' own minima or saddles. RPBE has no dispersion term, so can put a state that dispersion binds, as it does a large adsorbed molecule, far too high.", "search": "Paths were searched with the potential PET-MAD (PET-MAD-S 1.6, learned from r²SCAN without spin), with D3(BJ) added. From 2 choices of reacting atoms it relaxed 80 poses with the bonds half made, tried to climb from 0 of them to saddles, and drove the bonds from 26 other starts, and found 0 paths. The choices were of these sorts: with O pulled along the terrace; with O pulled off the terrace. One of the lowest paths was then tried in DFT. Each saddle has a negative curvature in DFT, and was followed down on both sides. A lower path, or another reaction altogether, may exist. Beside those counts, a second search from 21 new starts, with another learned potential, offered DFT one further path. The path that is given came from it. A further search with the first potential set a terrace's O down all around the group, and pulled it in from 8 places where it came to rest. That gave no path, or none that looked clearly better, for DFT to follow.", "zero_point_terms": "They are harmonic, from the vibrations of 8 atoms at and around the reacting bonds, with all the others held.", "warnings": "The optimiser's points go through the program's interface for dynamics, which can warn of a trajectory's energy whenever the search jumps to an unrelated structure. A real change of electronic state at a given structure shows against its single point, and is then listed as a doubt."}, "known_errors": ["This sort of step hasn't been checked against measurements. In a related check of 14 measured bonds of H, O, Cl and I atoms to metals, r²SCAN+rVV10 overbound by a mean 12% (28% in the four with a halogen), where RPBE erred by 5%.", "In 25 such steps whose site and path were searched again, from other seeds and harder, the barrier moved by a mean 0.09 eV (16%). It fell by 0.1 to 0.2 eV in four, and rose by 0.1 to 0.5 eV in six. ", "Energies are electronic ones, extrapolated to no smearing, with no zero-point, thermal or entropy terms and no spin–orbit coupling. They hold for this slab and coverage, and the slab's size wasn't varied for this case.", "The adatom stands for one that a step edge, an ion or earlier etching has supplied, and the cost of making it isn't included. Real metals often etch through a thicker reacted layer, or as dimers and trimers, which weren't calculated."], "doubts": ["The leaving molecule has an open shell, for which semilocal DFT without spin–orbit coupling is less sure. That bears only on the energies to the gas.", "Some of these results are doubtful; see the notes after them."], "reacting_bonds": {"mechanism_searched": "The adatom binds one more O, which may also stay bound to the terrace. The path ends at the adsorbed MoO₂, if that has a minimum, and the desorption is then given only as an energy.", "bonds_to_form": ["Mo65–O67"], "bonds_free_to_break_or_stay": ["Mo56–O67", "Mo51–O67"]}, "outcome": "One saddle was found on the path. The step's largest rise is from the surface before the step to the products apart. Another ligand's bond also changes on the way, so the path isn't that of this uptake alone. The barrier counts from before a move of 3.7 Å to the path's start, whose own saddle wasn't located. At the path's end the new ligand is on 3 terrace atoms.", "values": [{"quantity": "barrier, on a path with further reactions", "definition": "The energy of the saddle less that of the surface before the step. The path itself starts 0.58 eV above the latter, and no barrier between those two was calculated.", "eV": {"r²SCAN+rVV10": 0.68, "rev-vdW-DF2": 0.64, "RPBE": 0.65}, "agreement": "The slab's 2 methods with dispersion span 0.04 eV, or 6% of r²SCAN+rVV10's value.", "zero_point_term_to_add_eV": {"r²SCAN+rVV10": -0.01}}, {"quantity": "reverse barrier, with further reactions", "definition": "The energy of the saddle less that of the path's end. It isn't that of the equation as written, since other bonds have changed too (in the path's end, Mo65–O66 parted).", "eV": {"r²SCAN+rVV10": 0.4, "rev-vdW-DF2": 0.41, "RPBE": 0.41}, "agreement": "The slab's 2 methods with dispersion span 0.01 eV, or 2% of r²SCAN+rVV10's value.", "zero_point_term_to_add_eV": {"r²SCAN+rVV10": -0.02}}, {"quantity": "largest rise", "definition": "Each method's own largest rise from one state to a later one, between the reactants and the products, among the states that it calculated. In r²SCAN+rVV10 it's from the surface before the step to the products apart.", "eV": {"r²SCAN+rVV10": 6.79, "rev-vdW-DF2": 6.45, "RPBE": 4.97}, "agreement": "The slab's 2 methods with dispersion span 0.34 eV, or 5% of r²SCAN+rVV10's value.", "zero_point_term_to_add_eV": {"r²SCAN+rVV10": -0.04}}, {"quantity": "reaction energy", "definition": "The energy of the products apart less that of the surface before the step. It's negative where the step releases energy. The surface after was relaxed from this path's end, and may not be in its lowest form.", "eV": {"r²SCAN+rVV10": 6.79, "rev-vdW-DF2": 6.45, "RPBE": 4.97}, "agreement": "The slab's 2 methods with dispersion agree on the sign, and span 0.34 eV, or 5% of r²SCAN+rVV10's value. RPBE, without dispersion, has the same sign as r²SCAN+rVV10.", "zero_point_term_to_add_eV": {"r²SCAN+rVV10": -0.04}}, {"quantity": "reaction energy before anything leaves, with further reactions", "definition": "The energy of the path's end less that of the surface before the step. The path's end may not be the adsorbed product's lowest form. It isn't that of the equation as written, since other bonds have changed too (in the path's end, Mo65–O66 parted).", "eV": {"r²SCAN+rVV10": 0.28, "rev-vdW-DF2": 0.24, "RPBE": 0.24}, "agreement": "The slab's 2 methods with dispersion agree on the sign, and span 0.04 eV, or 14% of r²SCAN+rVV10's value. RPBE, without dispersion, has the same sign as r²SCAN+rVV10.", "zero_point_term_to_add_eV": {"r²SCAN+rVV10": 0.01}}, {"quantity": "desorption energy of what leaves, with further reactions", "definition": "The energy of the products apart less that of the path's end. It includes the surface's relaxation afterwards, and no barrier to it was searched for. The path's end may not be the adsorbed product's lowest form. It isn't that of the equation as written, since other bonds have changed too (in the path's end, Mo65–O66 parted).", "eV": {"r²SCAN+rVV10": 6.52, "rev-vdW-DF2": 6.22, "RPBE": 4.73}, "agreement": "The slab's 2 methods with dispersion agree on the sign, and span 0.30 eV, or 5% of r²SCAN+rVV10's value. RPBE, without dispersion, has the same sign as r²SCAN+rVV10.", "zero_point_term_to_add_eV": {"r²SCAN+rVV10": -0.05}}, {"quantity": "reaction energy to the lowest adsorbed product found", "definition": "The energy of the lowest adsorbed product of a separate search, to which no path was calculated, less that of the surface before the step. In it the adatom is on 4 terrace atoms, and has O at 2.17 Å (on 3 terrace atoms) and O at 2.17 Å (on 3 terrace atoms).", "eV": {"r²SCAN+rVV10": 0.16, "rev-vdW-DF2": 0.1, "RPBE": 0.19}, "agreement": "The slab's 2 methods with dispersion agree on the sign, and span 0.06 eV, or 38% of r²SCAN+rVV10's value. RPBE, without dispersion, has the same sign as r²SCAN+rVV10."}, {"quantity": "desorption energy from the lowest adsorbed product found", "definition": "The energy of the products apart less that of this adsorbed product. No barrier to it was searched for.", "eV": {"r²SCAN+rVV10": 6.63, "rev-vdW-DF2": 6.35, "RPBE": 4.78}, "agreement": "The slab's 2 methods with dispersion agree on the sign, and span 0.28 eV, or 4% of r²SCAN+rVV10's value. RPBE, without dispersion, has the same sign as r²SCAN+rVV10."}], "notes": ["rev-vdW-DF2's values are less sure, since the program warned of the surface before the step, the saddle and the path's end (density in vacuum).", "RPBE's values are less sure, since the program warned of the surface before the step, the saddle and the path's end (density in vacuum)."], "states": {"about": "All of these are r²SCAN+rVV10's, unless a key names another method. An atom's number is its place in the cell, and a bonded neighbour is any atom within about 1.3 times the sum of the covalent radii, which at a saddle can be a mere contact. Energies count from the surface before the step, with any arriving gas far away. An imaginary wavenumber is from DFT's curvature along a direction that the optimiser's model gave, so its size is a lower limit. Atoms' moments are Hirshfeld's. Where a molecule has no bound empty level, its LUMO is a state of its box. A d band's centre is taken from 10 eV below the Fermi level to 5 eV above. The dipole is the whole cell's, and is positive where its positive end is on top.", "in_order": [{"state": "the surface before the step", "is": "a minimum", "energy_eV": 0.0, "lengths_Å": {"Mo65–O67": 4.97, "Mo56–O67": 2.02, "Mo51–O67": 2.03}, "bonded_neighbours_Å": {"Mo51": "O67 2.03, 10 Mo at 2.64 to 3.17", "Mo56": "O67 2.02, 10 Mo at 2.61 to 3.16", "Mo65": "O66 2.17, Mo61 2.39, Mo50 2.42, Mo62 2.74, Mo49 2.89", "O67": "Mo56 2.02, Mo51 2.03, Mo55 2.08"}, "bader_charges_e": {"Mo51": 0.33, "Mo56": 0.31, "Mo65": 0.2, "O67": -1.14}, "work_function_eV": 4.31, "d_band_centres_from_the_fermi_level_eV": {"Mo51": -0.44, "Mo56": -0.43, "Mo65": -0.16}, "dipole_e_Å": 0.32}, {"state": "the path's start", "is": "a minimum", "energy_eV": 0.58, "lengths_Å": {"Mo65–O67": 3.38, "Mo56–O67": 2.03, "Mo51–O67": 2.03}, "other_bonds_since_the_reactants": "Mo52–Mo65, Mo52–O67, Mo53–Mo65 and Mo54–Mo65 formed, and Mo50–Mo65, Mo55–O67, Mo61–Mo65 and Mo62–Mo65 parted"}, {"state": "the saddle", "is": "a saddle", "energy_eV": 0.68, "lengths_Å": {"Mo65–O67": 2.71, "Mo56–O67": 2.03, "Mo51–O67": 2.17}, "angles_deg": {"Mo56–O67–Mo65": 88, "Mo51–O67–Mo65": 147}, "imaginary_wavenumber_per_cm": 116, "bonded_neighbours_Å": {"Mo51": "O67 2.17, 10 Mo at 2.68 to 3.18", "Mo56": "O67 2.03, 11 Mo at 2.64 to 3.34", "Mo65": "Mo53 2.34, Mo49 2.48, Mo52 2.60, Mo56 3.34, O66 2.45", "O67": "Mo56 2.03, Mo52 2.06, Mo51 2.17"}, "bader_charges_e": {"Mo51": 0.23, "Mo56": 0.36, "Mo65": 0.31, "O67": -1.16}, "work_function_eV": 4.32, "dipole_e_Å": 0.31, "other_bonds_since_the_reactants": "Mo52–Mo65, Mo52–O67 and Mo53–Mo65 formed, and Mo50–Mo65, Mo55–O67, Mo61–Mo65 and Mo62–Mo65 parted"}, {"state": "the path's end", "is": "a minimum", "energy_eV": 0.28, "lengths_Å": {"Mo65–O67": 2.08, "Mo56–O67": 2.1, "Mo51–O67": 2.24}, "bonded_neighbours_Å": {"Mo51": "O67 2.24, 10 Mo at 2.66 to 3.20", "Mo56": "O67 2.10, 11 Mo at 2.62 to 3.24", "Mo65": "O67 2.08, Mo53 2.40, Mo52 2.46, Mo49 2.78, Mo56 2.89", "O67": "Mo65 2.08, Mo56 2.10, Mo52 2.11, Mo51 2.24"}, "bader_charges_e": {"Mo51": 0.18, "Mo56": 0.31, "Mo65": 0.3, "O67": -1.17}, "work_function_eV": 4.24, "dipole_e_Å": 0.36, "other_bonds_since_the_reactants": "Mo52–Mo65, Mo52–O67, Mo53–Mo65 and Mo56–Mo65 formed, and Mo50–Mo65, Mo55–O67, Mo61–Mo65, Mo62–Mo65 and Mo65–O66 parted"}, {"state": "the surface after the step", "is": "a minimum", "bonded_neighbours_Å": {"Mo51": "10 Mo at 2.65 to 3.14", "Mo56": "10 Mo at 2.65 to 3.14"}, "bader_charges_e": {"Mo51": -0.07, "Mo56": -0.07}, "work_function_eV": 4.74, "dipole_e_Å": 0.08}, {"state": "the leaving gas", "is": "a molecule of MoO₂", "lengths_Å": {"Mo65–O67": 1.69}, "bonded_neighbours_Å": {"Mo65": "O67 1.69, O66 1.69", "O67": "Mo65 1.69"}, "bader_charges_e": {"Mo65": 1.67, "O67": -0.83}, "moments_muB": {"molecule": 2.0, "Mo65": 1.92}, "homo_lumo_gap_eV": {"r²SCAN+rVV10": 1.44}}]}, "structures": {"about": "Positions in Å of the reacting groups and the atoms that hold them, with the vacuum along +z. The minima and saddles are r²SCAN+rVV10's. The slab is periodic in its plane, so two bonded atoms may be printed a cell apart.", "the path's start": "Mo49 3.50 5.15 12.61; Mo50 2.66 7.74 12.66; Mo51 5.46 0.03 12.70; Mo52 4.48 2.68 12.70; Mo53 6.47 5.09 12.59; Mo54 5.43 7.64 12.72; Mo56 7.30 2.53 12.70; Mo65 5.07 4.86 14.44; O66 4.07 6.68 13.99; O67 5.90 1.64 13.86", "the saddle": "Mo49 3.52 5.15 12.64; Mo50 2.69 7.76 12.68; Mo51 5.49 0.07 12.73; Mo52 4.45 2.66 12.62; Mo53 6.45 5.08 12.56; Mo54 5.43 7.62 12.73; Mo56 7.31 2.53 12.71; Mo65 5.14 4.43 14.38; O66 4.14 6.62 13.97; O67 5.83 1.85 13.92", "the path's end": "Mo49 3.64 5.14 12.77; Mo50 2.65 7.79 12.63; Mo51 5.50 0.06 12.68; Mo52 4.45 2.60 12.58; Mo53 6.43 5.06 12.60; Mo54 5.45 7.64 12.69; Mo56 7.34 2.50 12.70; Mo65 5.46 3.86 14.43; O66 3.98 6.87 13.86; O67 5.82 1.85 13.99"}, "notes_on_the_results": {"doubts": ["The path's start lies 0.58 eV above the surface before the step. No path up to it was converged, so a higher saddle may lie there.", "By the path's end, Mo65–O66 parted too. The equation doesn't show that, and the energies include it."]}, "run_times": ["search for an adatom's site with the learned potential PET-MAD and D3(BJ), 2 runs (67 atoms): 531 to 618 s each on 16 vCPUs (AMD EPYC).", "r²SCAN+rVV10 relaxation, with the learned potential PET-MAD choosing the steps, 9 runs (64 to 67 atoms): 111 to 300 s each on 16 vCPUs (AMD EPYC, AMD EPYC 9755, Intel Xeon).", "r²SCAN+rVV10 single point, with a search for lower electronic states, 12 runs (64 to 67 atoms): 413 to 1,188 s each on 16 vCPUs (AMD EPYC, AMD EPYC 9755, Intel Xeon).", "r²SCAN+rVV10 relaxations of a molecule in the DFT code, from several shapes and spins (3 atoms): 402 s on 8 vCPUs (AMD EPYC).", "search for the step's paths with the learned potential PET-MAD and D3(BJ) (67 atoms): 428 s on 16 vCPUs (AMD EPYC).", "starts for a second search with the learned potential PET-MAD and D3(BJ) (67 atoms): 252 s on 8 vCPUs (AMD EPYC).", "searches for saddles and their ends with a learned potential, and not DFT (67 atoms): 20 s on one shared H100.", "single points on a second search's paths with the learned potential PET-MAD and D3(BJ) (67 atoms): 36 s on 4 vCPUs (AMD EPYC).", "r²SCAN+rVV10 search for saddles and their ends in the DFT code, with the learned potential PET-MAD choosing the steps (67 atoms): 1,025 s on 16 vCPUs (Intel Xeon).", "r²SCAN+rVV10 relaxation of a molecule in the DFT code, with the learned potential PET-MAD choosing the steps, 2 runs (3 atoms): 47 to 123 s each on 8 vCPUs (AMD EPYC).", "r²SCAN+rVV10 single point of a molecule in the DFT code, with a search for lower electronic states, 2 runs (3 atoms): 37 to 52 s each on 8 vCPUs (AMD EPYC).", "rev-vdW-DF2 single point of a molecule in the DFT code, with a search for lower electronic states (3 atoms): 23 s on 8 vCPUs (AMD EPYC).", "RPBE single point of a molecule in the DFT code, with a search for lower electronic states (3 atoms): 14 s on 8 vCPUs (AMD EPYC).", "rev-vdW-DF2 single point, with a search for lower electronic states, 2 runs (67 atoms): 213 to 486 s each on 16 vCPUs (AMD EPYC, AMD EPYC 9755).", "RPBE single point, with a search for lower electronic states, 2 runs (67 atoms): 322 to 508 s each on 16 vCPUs (AMD EPYC 9755, Intel Xeon).", "rev-vdW-DF2 single points on 3 structures in the DFT code, with a search for lower electronic states (67 atoms): 672 s on 16 vCPUs (AMD EPYC).", "RPBE single points on 3 structures in the DFT code, with a search for lower electronic states (67 atoms): 610 s on 16 vCPUs (AMD EPYC).", "r²SCAN+rVV10 force constants by finite differences in the DFT code, 4 runs (64 to 67 atoms): 563 to 2,655 s each on 16 vCPUs (AMD EPYC, AMD EPYC 9755).", "r²SCAN+rVV10 force constants by finite differences in the DFT code (3 atoms): 104 s on 8 vCPUs (AMD EPYC).", "search for paths from an adatom's other sides with the learned potential PET-MAD and D3(BJ) (67 atoms): 859 s on 16 vCPUs (AMD EPYC)."]}